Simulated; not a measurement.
{"material": "amorphous SiO₂/largely crystalline HfO₂ with an oxide layer of 50% Sr and 50% Ta", "family": "dipole layers between amorphous silica and largely crystalline hafnia", "design": {"dopant": "Ta", "codopant": "Sr", "share": 50}, "added_cations_1e14_per_cm2": {"Sr": 3.63, "Ta": 3.63}, "method": "Learned potentials made this structure. NEP89 quenched the two films, and PET-MAD relaxed them, and then, with every mass set to 25 u, melted the middle of the stack at 5000 K, held it at 3200 K for 4.5 ps, cooled it to 1400 K in 9 ps and then to 100 K, and relaxed it. r²SCAN at 500 eV (PAW, Γ point, dipole correction) then relaxed it for up to 12 steps, towards 0.12 eV/Å. Atoms tagged 0 stayed where the potentials put them, and those tagged 2 moved as one body. The undoped stacks' and crystalline oxides' values were calculated beforehand in the DFT code, with the same PAW files. A threshold shift is the vacuum step of a blank, which is the same stack with a layer of HfO₂, less this stack's.", "check_against_measurements": "This method missed its check: for six elements, differences between mean shifts were 0.32 V off, where 0.25 was allowed and predicting no change gives 0.44. That supports a large change's direction, and not its size. The other quantities are unchecked. Measured with Sr alone, in other stacks: the most negative of five caps of unknown dose (Kirsch et al., Applied Physics Letters, 2008), whose shifts were 0.25 to 0.6 V in size (Sivasubramani et al., VLSI Symposium 2007).", "limits": "There is no silicon channel, gate metal or fixed charge, and the layer was put at the interface by hand. The potentials have no explicit long-range electrostatics. PET-MAD's energies favour large dipoles more than r²SCAN's do, so it probably exaggerates differences between layers. The slab's free faces can set its gap. The melt's height is fixed by an assumed volume for each oxide, which the added thickness mostly repeats.", "note": "This is one small glass. Its step scatters from glass to glass by 0.6 to 1.2 V, depending on the layer, so only the mean of many is a prediction. A state's shares are as the DFT code divides it among the atoms, and another division would give other shares.", "zero_of_the_shifts": "The blank only adds HfO₂ to HfO₂, which should shift nothing, yet its vacuum step lies 0.26 ± 0.05 V from that of the stack with no layer, for an unknown cause. So the zero of these shifts is unsure by about that much, and those from the blank were mostly more negative than the measured ones.", "threshold_shift_of_all_cells_V": {"mean": -0.627, "standard_error": 0.074, "cells": 128, "mean_from_the_stack_with_no_layer": -0.362}, "r2SCAN": {"vacuum_step_hafnia_less_silica_eV": -0.907, "slab_gap_eV": 3.892, "highest_filled_state_shares": {"O": 0.92, "Si": 0.05, "Hf": 0.0, "Sr": 0.02, "Ta": 0.01}, "lowest_empty_state_shares": {"O": 0.37, "Si": 0.0, "Hf": 0.4, "Sr": 0.01, "Ta": 0.22}, "threshold_shift_V": -0.515, "largest_force_left_eV_per_angstrom": 0.105, "dopants": {"Sr": {"effective_coordination_number": 5.09, "oxygen_bond_angstrom": 2.528, "share_of_its_oxygens_on_Si": 0.5, "share_of_its_oxygens_on_Hf": 0.36}, "Ta": {"effective_coordination_number": 4.88, "oxygen_bond_angstrom": 1.938, "share_of_its_oxygens_on_Si": 0.25, "share_of_its_oxygens_on_Hf": 0.6}}, "Si_O_Si_bridges": 44, "oxygens_on_one_Si": 8, "O_O_bonds": 0}, "structure_from_the_learned_potentials": {"cell_angstrom": [10.5, 10.5, 29.0], "elements": "O O Si O O O O O O Si Si O Si Si Si O O O Si O O O Si O O O Si Si O O Si O O O Si O Si O O Si O O O O O Si O Si O Si Si O O Si Si Si O O O O O Si O O O O Si Si O O O O Hf Hf O Hf O O Hf O Hf O O Hf Hf O Hf O Hf O O O O O O Hf O O O O O Hf O Hf O O Hf Hf O O Hf O O O O O O O O O Hf O O O O Hf O O Hf Hf Hf O O Hf O Hf Hf O O O O O Hf O O O O Sr Ta O O Ta O O O O O Ta Ta Sr O O O Sr O Sr", "tags": "1000010001111101010001000001111010010001110111011001110010010001001010101112121211112221212222111111221111212121222121221211221211112222222211221111111111111111111111", "positions_angstrom": [[5.248, 4.387, 9.949], [2.27, 1.735, 8.192], [4.449, 5.534, 5.994], [8.019, 7.15, 5.002], [8.524, 3.012, 6.226], [0.57, 6.91, 10.444], [5.318, 6.712, 5.253], [0.569, 9.319, 8.442], [6.514, 10.289, 7.492], [2.711, 0.724, 9.42], [0.554, 6.821, 12.087], [5.793, 8.432, 9.473], [0.108, 0.917, 11.217], [10.419, 9.509, 13.524], [6.81, 8.898, 8.309], [0.38, 0.45, 12.8], [5.598, 1.404, 5.629], [8.321, 9.007, 8.962], [6.651, 0.181, 5.894], [6.735, 7.722, 7.2], [9.37, 0.597, 7.645], [4.564, 0.881, 12.992], [8.494, 4.187, 7.339], [1.124, 5.967, 8.117], [9.398, 8.479, 6.693], [2.342, 7.92, 6.971], [1.857, 1.486, 6.604], [9.157, 3.269, 9.952], [3.988, 1.079, 10.35], [1.643, 3.405, 12.474], [7.781, 1.246, 11.223], [7.057, 4.287, 8.039], [3.969, 4.552, 12.274], [2.818, 5.676, 5.9], [5.484, 4.293, 8.384], [2.227, 4.863, 10.297], [4.62, 2.615, 6.127], [8.17, 0.663, 5.457], [8.886, 5.684, 6.923], [4.515, 7.862, 10.4], [10.424, 8.33, 12.386], [5.251, 6.661, 11.228], [1.88, 10.378, 6.372], [2.028, 6.262, 12.467], [10.346, 2.412, 10.682], [1.81, 6.254, 9.604], [4.791, 5.529, 7.59], [2.371, 4.685, 11.956], [4.323, 9.162, 11.379], [1.972, 9.331, 7.606], [1.638, 6.504, 6.651], [8.779, 4.54, 10.855], [10.086, 5.769, 12.784], [5.26, 5.017, 11.443], [9.27, 1.555, 6.322], [6.573, 7.714, 5.58], [10.269, 0.31, 16.278], [0.367, 1.914, 6.045], [4.869, 4.063, 5.394], [7.864, 2.228, 9.932], [4.868, 2.918, 7.728], [9.285, 6.987, 6.04], [3.149, 9.836, 8.598], [6.458, 4.389, 12.307], [9.59, 3.572, 8.367], [6.321, 9.27, 5.107], [4.792, 0.256, 11.54], [9.541, 9.507, 7.949], [1.447, 0.44, 10.43], [3.066, 2.214, 5.807], [3.155, 7.274, 9.696], [0.346, 6.641, 5.649], [4.999, 4.56, 19.856], [8.532, 4.18, 16.588], [8.637, 7.883, 19.173], [3.152, 0.737, 22.461], [8.6, 2.735, 18.194], [8.402, 9.829, 21.982], [4.935, 9.762, 19.799], [6.651, 7.424, 23.996], [6.784, 1.778, 17.922], [1.537, 0.189, 18.181], [10.406, 5.635, 20.004], [3.06, 1.765, 18.526], [10.152, 5.985, 22.472], [3.148, 4.611, 23.946], [8.405, 3.32, 23.569], [4.82, 0.66, 18.15], [4.903, 8.572, 23.566], [6.683, 0.545, 20.216], [1.403, 7.101, 22.18], [4.901, 1.856, 22.176], [4.902, 7.103, 22.178], [3.15, 9.861, 23.929], [0.977, 2.729, 18.952], [8.244, 9.698, 19.935], [2.586, 8.109, 16.875], [2.77, 0.128, 15.818], [10.042, 8.399, 16.856], [10.383, 2.922, 16.378], [10.15, 7.423, 23.995], [3.152, 5.984, 22.472], [3.11, 0.526, 20.295], [1.529, 4.464, 19.896], [7.997, 5.76, 17.741], [5.919, 3.044, 19.118], [6.651, 5.987, 22.469], [10.176, 1.524, 17.929], [10.156, 2.17, 23.989], [4.94, 8.353, 18.215], [8.402, 8.575, 23.567], [10.153, 0.151, 20.202], [8.407, 4.579, 21.989], [1.406, 1.855, 22.17], [1.398, 9.827, 21.982], [2.0, 5.389, 18.058], [6.654, 9.867, 23.938], [3.28, 8.531, 20.064], [4.907, 9.828, 21.983], [10.157, 4.613, 23.947], [1.503, 9.601, 19.943], [3.152, 2.167, 23.996], [6.516, 5.861, 20.315], [1.077, 7.898, 19.04], [4.898, 4.577, 21.99], [4.901, 3.32, 23.571], [7.26, 8.346, 16.749], [6.652, 4.614, 23.94], [3.219, 7.117, 18.581], [6.656, 7.06, 18.645], [10.013, 6.761, 18.261], [3.126, 5.801, 20.34], [8.401, 7.104, 22.178], [10.154, 0.736, 22.462], [6.652, 2.173, 23.992], [1.402, 8.571, 23.567], [6.652, 0.738, 22.464], [3.154, 7.421, 23.998], [10.151, 9.865, 23.937], [8.403, 1.855, 22.176], [4.878, 5.862, 18.297], [3.323, 3.283, 19.764], [1.405, 3.32, 23.568], [1.402, 4.576, 21.987], [10.276, 5.403, 16.746], [6.452, 0.237, 11.167], [8.433, 0.144, 18.094], [4.941, 9.528, 16.138], [8.491, 9.627, 16.212], [7.631, 6.686, 12.842], [6.521, 8.55, 20.105], [1.415, 9.504, 16.365], [8.953, 9.505, 14.252], [2.017, 4.603, 14.988], [2.707, 2.752, 16.845], [6.75, 3.115, 16.47], [8.266, 4.338, 14.551], [1.397, 4.199, 16.562], [8.31, 5.035, 12.761], [7.868, 8.509, 11.493], [9.115, 0.185, 11.001], [1.079, 9.089, 14.534], [7.959, 1.954, 12.612], [6.355, 2.451, 14.157], [7.047, 0.439, 15.985], [2.338, 1.92, 14.058]]}, "structure_after_r2SCAN": {"cell_angstrom": [10.5, 10.5, 29.0], "elements": "O O Si O O O O O O Si Si O Si Si Si O O O Si O O O Si O O O Si Si O O Si O O O Si O Si O O Si O O O O O Si O Si O Si Si O O Si Si Si O O O O O Si O O O O Si Si O O O O Hf Hf O Hf O O Hf O Hf O O Hf Hf O Hf O Hf O O O O O O Hf O O O O O Hf O Hf O O Hf Hf O O Hf O O O O O O O O O Hf O O O O Hf O O Hf Hf Hf O O Hf O Hf Hf O O O O O Hf O O O O Sr Ta O O Ta O O O O O Ta Ta Sr O O O Sr O Sr", "tags": "1000010001111101010001000001111010010001110111011001110010010001001010101112121211112221212222111111221111212121222121221211221211112222222211221111111111111111111111", "positions_angstrom": [[5.26, 4.38, 9.951], [2.27, 1.735, 8.192], [4.449, 5.534, 5.994], [8.019, 7.15, 5.002], [8.524, 3.012, 6.226], [0.614, 6.978, 10.363], [5.318, 6.712, 5.253], [0.569, 9.319, 8.442], [6.514, 10.289, 7.492], [2.759, 0.736, 9.4], [0.64, 6.978, 11.994], [5.805, 8.425, 9.469], [0.174, 1.022, 11.169], [10.624, 9.653, 13.408], [6.81, 8.898, 8.309], [0.493, 0.626, 12.748], [5.598, 1.404, 5.629], [8.323, 9.01, 8.956], [6.651, 0.181, 5.894], [6.735, 7.722, 7.2], [9.37, 0.597, 7.645], [4.703, 0.944, 12.919], [8.494, 4.187, 7.339], [1.124, 5.967, 8.117], [9.398, 8.479, 6.693], [2.342, 7.92, 6.971], [1.857, 1.486, 6.604], [9.174, 3.328, 9.947], [4.06, 1.095, 10.295], [1.536, 3.563, 12.449], [7.837, 1.271, 11.18], [7.057, 4.287, 8.039], [3.969, 4.516, 12.269], [2.818, 5.676, 5.9], [5.484, 4.293, 8.384], [2.293, 4.922, 10.279], [4.62, 2.615, 6.127], [8.17, 0.663, 5.457], [8.886, 5.684, 6.923], [4.528, 7.886, 10.396], [10.613, 8.527, 12.224], [5.189, 6.656, 11.229], [1.88, 10.378, 6.372], [2.088, 6.376, 12.396], [10.395, 2.502, 10.634], [1.857, 6.293, 9.568], [4.791, 5.529, 7.59], [2.378, 4.773, 11.945], [4.368, 9.197, 11.373], [1.972, 9.331, 7.606], [1.638, 6.504, 6.651], [8.802, 4.629, 10.81], [10.08, 6.022, 12.681], [5.253, 5.025, 11.439], [9.27, 1.555, 6.322], [6.573, 7.714, 5.58], [10.567, 0.492, 16.052], [0.367, 1.914, 6.045], [4.869, 4.063, 5.394], [7.886, 2.29, 9.922], [4.868, 2.918, 7.728], [9.285, 6.987, 6.04], [3.149, 9.836, 8.598], [6.492, 4.465, 12.294], [9.59, 3.572, 8.367], [6.321, 9.27, 5.107], [4.881, 0.283, 11.479], [9.541, 9.507, 7.949], [1.5, 0.491, 10.406], [3.066, 2.214, 5.807], [3.178, 7.329, 9.648], [0.346, 6.641, 5.649], [5.318, 4.798, 19.606], [8.832, 4.336, 16.444], [8.964, 8.092, 18.954], [3.497, 0.989, 22.198], [8.923, 2.903, 18.018], [8.746, 10.081, 21.719], [5.258, 9.983, 19.535], [6.995, 7.676, 23.732], [7.09, 1.936, 17.762], [1.885, 0.421, 17.926], [10.749, 5.892, 19.77], [3.416, 2.017, 18.303], [10.496, 6.237, 22.209], [3.492, 4.863, 23.682], [8.75, 3.572, 23.305], [5.122, 0.856, 17.884], [5.248, 8.824, 23.303], [7.027, 0.781, 19.923], [1.748, 7.353, 21.916], [5.245, 2.108, 21.912], [5.247, 7.355, 21.914], [3.494, 10.113, 23.666], [1.311, 2.972, 18.689], [8.577, 9.905, 19.696], [2.933, 8.292, 16.608], [3.027, 0.277, 15.539], [10.327, 8.596, 16.638], [10.698, 3.109, 16.165], [10.495, 7.675, 23.732], [3.497, 6.236, 22.209], [3.443, 0.769, 20.036], [1.859, 4.699, 19.65], [8.327, 5.955, 17.537], [6.152, 3.225, 18.885], [6.996, 6.239, 22.206], [10.507, 1.707, 17.717], [10.5, 2.422, 23.725], [5.261, 8.574, 17.971], [8.747, 8.827, 23.304], [10.492, 0.408, 19.919], [8.752, 4.831, 21.726], [1.751, 2.107, 21.907], [1.742, 10.079, 21.718], [2.337, 5.607, 17.81], [6.999, 10.119, 23.675], [3.603, 8.77, 19.809], [5.252, 10.08, 21.72], [10.501, 4.865, 23.683], [1.84, 9.843, 19.687], [3.497, 2.419, 23.732], [6.846, 6.083, 20.058], [1.4, 8.155, 18.759], [5.242, 4.829, 21.726], [5.246, 3.572, 23.307], [7.549, 8.498, 16.538], [6.997, 4.866, 23.677], [3.556, 7.348, 18.335], [6.98, 7.284, 18.398], [10.321, 6.974, 18.025], [3.46, 6.047, 20.078], [8.745, 7.356, 21.915], [10.498, 0.988, 22.199], [6.996, 2.425, 23.728], [1.747, 8.823, 23.303], [6.996, 0.99, 22.2], [3.499, 7.673, 23.735], [10.496, 10.117, 23.674], [8.748, 2.107, 21.912], [5.207, 6.079, 18.034], [3.629, 3.537, 19.538], [1.749, 3.572, 23.305], [1.747, 4.828, 21.724], [10.581, 5.58, 16.539], [6.53, 0.236, 11.078], [8.76, 0.326, 17.862], [5.186, 9.657, 15.832], [8.75, 9.811, 16.034], [7.571, 6.81, 12.83], [6.847, 8.784, 19.855], [1.703, 9.672, 16.169], [9.146, 9.612, 14.093], [2.331, 4.81, 14.773], [3.024, 2.941, 16.59], [7.049, 3.295, 16.337], [8.453, 4.458, 14.419], [1.705, 4.404, 16.344], [8.344, 5.198, 12.69], [8.035, 8.606, 11.508], [9.201, 0.259, 10.94], [1.308, 9.182, 14.36], [8.004, 1.948, 12.578], [6.452, 2.592, 14.114], [7.293, 0.599, 15.808], [2.505, 2.102, 13.933]]}, "run_times": ["melt and quench of 2 cells with the learned potential PET-MAD, 64 runs (166 atoms): 3,141 to 6,192 s each on 4 vCPUs (AMD EPYC).", "r²SCAN relaxation, 128 runs (166 atoms): 117 to 1,399 s each on 16 vCPUs (AMD EPYC, Intel Xeon).", "HSE06 single point, 4 runs (166 atoms): 472 to 750 s each on 16 vCPUs (AMD EPYC, Intel Xeon)."]}